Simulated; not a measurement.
{"formula": "Mg2FeIr5B2", "space_group": "P4/mbm", "property": "surface energy and work function", "of": {"face": "(1 0 0)", "terminations": ["B, with Ir at 0.52 Å beneath it as cut", "Mg, with Ir at 0.35 Å beneath it as cut"]}, "method": {"name": "r²SCAN on a slab", "program": "dft", "known_error": "In our r²SCAN tests on four faces of Fe and Ni, work functions were 0.25 to 1.0 eV too low, and Fe's mean surface energy matched measurement; other magnets' are untested."}, "notes": ["The slab was started in the crystal's magnetic order, and no other was tried at the face.", "The surface stress is rough: in our test on one face of a metal, it went from 0.8 to 1.9 N/m with the mesh and the thickness.", "The moments are sizes, for each element's outermost atoms, however deep those lie. Each is within a sphere whose radius is about 0.4 of its atom's shortest bond, so a change in that bond at the face changes the value by that alone.", "The cut breaks 21.9 Mg–Ir (2.76 to 2.92 Å), 14.6 Ir–Ir (2.76 to 3.00 Å), 11.0 Mg–B (2.62 to 2.87 Å), 7.3 Fe–Ir (2.57 Å) and 7.3 Ir–B (2.16 Å) bonds per nm², for the two new faces together.", "The slab's two sides differ, so its energy and stress are their means, and any pair of numbers is in the order of the terminations.", "The slab is bare and stoichiometric. A learned potential (PET-OMat) chose its cut and starting positions, from which r²SCAN relaxed it, with its middle held. A reconstruction may have been missed, and no other thickness was tried.", "The values leave out spin–orbit coupling.", "The remaining notes are on the crystal's structure and ground state.", "r²SCAN can give a metal moments that are too large, or that the real one lacks, and can choose the wrong order."], "caution": "Some of these results are doubtful; see the notes after them.", "structure": {"cell": {"a": 9.375, "c": 2.919}, "sites": [["Mg", "4g", 0.1766, 0.6766, 0], ["Fe", "2a", 0, 0, 0], ["Ir", "2c", 0, 0.5, 0.5], ["Ir", "8j", 0.0711, 0.2141, 0.5], ["B", "4g", 0.3742, 0.8742, 0]], "relaxed_in": "r²SCAN", "starting_structure": "a calculated one from the Materials Project", "slab": {"atoms": 80, "thickness_A": 18.8, "surface_cell": {"a": 2.92, "b": 18.75, "gamma": 90.0}}}, "values": {"mean_surface_energy_J_per_m2": 2.38, "work_function_eV": [5.18, 4.55], "mean_tensile_surface_stress_averaged_over_directions_N_per_m": 1.4, "outer_atoms_move_out_from_slab_middle_A": [{"B": -0.47}, {"Mg": -0.18}], "moment_within_spheres_of_topmost_atoms_μB": [{"Fe": 3.34}, {"Fe": 3.17}], "their_moment_within_spheres_in_the_crystal_μB": [{"Fe": 3.26}, {"Fe": 3.26}]}, "ground_state": {"method": "r²SCAN", "program": "dft", "energy_above_hull_meV_per_atom": 0, "magnetic_order": "antiferromagnetic"}, "notes_on_the_results": {"notes": ["The final run lies 0.02 J/m² below the end of the relaxation, so it may be in another state of its spins or orbitals, in which the atoms weren't relaxed.", "The final run leaves forces of up to 0.09 eV/Å, so the moves are rough.", "Another cut of this face gives 2.38 J/m², as the mean of its two sides."]}, "run_times": {"this_property": ["The learned potential PET-OMat, first guess at the structure, which DFT may not use (40 atoms): 13 s on 4 vCPUs (AMD EPYC).", "The learned potential PET-OMat, screening and relaxations of candidate slabs, 3 runs (at most 96 atoms): from 76 s (1 face) to 3.6 min (3 faces) on 16 vCPUs (AMD EPYC), summing to 6.3 min.", "r²SCAN relaxation in a fixed cell (80 atoms, 26 k-points, spin-polarised, cell with vacuum, 4 steps): 15 s on one H100 GPU.", "r²SCAN relaxation in a fixed cell, 4 runs (spin-polarised, cell with vacuum, 5 steps): from 69 s (40 atoms, 39 k-points) to 22 min (80 atoms, 26 k-points) on 16 vCPUs, summing to 50 min.", "r²SCAN single point, 2 runs (spin-polarised): 7 s (40 atoms, 475 k-points) and 15 s (80 atoms, 57 k-points, cell with vacuum) on one H100 GPU.", "r²SCAN single point, 5 runs (spin-polarised): from 97 s (40 atoms, 399 k-points) to 25 min (80 atoms, 38 k-points, cell with vacuum) on 16 vCPUs, summing to 43 min.", "r²SCAN single point, 2 runs (40 atoms, 95 k-points, spin-polarised, cell with vacuum): 8.7 to 13 min each on 4 vCPUs (Intel Xeon).", "r²SCAN relaxation in a fixed cell (40 atoms, 39 k-points, spin-polarised, cell with vacuum, 6 steps): 4.2 min on 16 vCPUs (Intel Xeon).", "Together these used 29 vCPU-hours and 37 s of an H100.", "These runs were for 6 cuts of its faces together."]}}